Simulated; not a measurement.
{"formula": "ZrNiPdAl", "space_group": "P-3m1", "property": "orbital make-up of the electronic states", "method": {"name": "r²SCAN, with Löwdin's projections of the states", "program": "our DFT code", "known_error": "In our tests on 61 crystals, our DFT code and VASP agreed within 0.05 eV on a centre and 1 point on a share nine times in ten, but another choice of orbitals often changes a share by 10 to 60% of itself, and typically moves a centre by 0.1 eV, or by 0.3 for an early metal's d and 0.7 for a metal's p."}, "notes": ["Our DFT code projects the states on free atoms' orbitals, made orthogonal by Löwdin's method, and our own script averages over energy, so counts and shares are approximate.", "A shell's centre is the mean energy of the middle 80% of its filled states, over all its element's atoms, and its marks are the means around their 10% and 90% points. Its count includes its share of the bonds, so a formally empty shell has one too.", "Energies are from the Fermi level, and states are counted down to −12 eV, or −17 for Zr 4d and Al 3p. A shell may have gaps between its marks, so its centre is a mean and needn't be a level. Weight in a distant band can pull a mark far out, and the centre too.", "Densities of states are of both spins, and are converged to about 5%, except beside narrow peaks and in dips. Those at the Fermi level are averaged over about 0.1 eV, so beside a steep edge they take in its tail.", "The rest of the states lies in shells that aren't named, such as most elements' outer s, or in no orbital, as between the atoms. Most metals' empty p shells aren't projected on, so their neighbours' counts and shares take in part of that weight."], "values": {"filled_shells": {"Zr 4d": {"electrons_per_atom": 3.0, "centre_eV": -2.43, "lower_mark_eV": -5.3, "upper_mark_eV": -0.4}, "Ni 3d": {"electrons_per_atom": 8.8, "centre_eV": -2.18, "lower_mark_eV": -3.5, "upper_mark_eV": -1.3}, "Pd 4d": {"electrons_per_atom": 9.2, "centre_eV": -3.9, "lower_mark_eV": -5.3, "upper_mark_eV": -2.3}, "Al 3p": {"electrons_per_atom": 2.4, "centre_eV": -3.04, "lower_mark_eV": -5.7, "upper_mark_eV": -0.4}}, "states_at_the_fermi_level_per_eV_per_atom": 0.63, "mean_states_per_eV_per_atom_in_ranges_from_the_fermi_level": {"−1.5 to 0 eV": 0.7, "−0.3 to 0 eV": 0.59, "0 to 0.3 eV": 0.45, "0 to 1.5 eV": 0.45}, "shares_at_the_fermi_level_percent": {"Zr 4d": 37, "Al 3p": 30, "Ni 3d": 12, "Pd 4d": 7, "the rest": 14}, "states_at_the_fermi_level_per_eV_per_atom_of_its_element": {"Zr 4d": 0.92, "Ni 3d": 0.29, "Pd 4d": 0.18, "Al 3p": 0.74}}, "structure": {"cell": {"a": 4.173, "c": 8.381}, "sites": [["Zr", "2d", "1/3", "2/3", 0.2318], ["Ni", "2d", "1/3", "2/3", 0.9214], ["Pd", "2d", "1/3", "2/3", 0.5924], ["Al", "1a", 0, 0, 0], ["Al", "1b", 0, 0, 0.5]], "relaxed_in": "r²SCAN", "starting_structure": "a calculated one from the Open Quantum Materials Database"}, "ground_state": {"method": "r²SCAN", "program": "our DFT code", "energy_above_hull_meV_per_atom": 9, "magnetic_order": "none"}, "notes_on_the_results": {"notes": ["Within 1.5 eV of the Fermi level the density of states, per eV and atom and averaged over about 0.1 eV, is highest (1.89) at the lower end of that range. Within 1.5 eV of the Fermi level it is lowest (0.21) at +1.45 eV."]}, "run_times": {"this_property": ["Our DFT code, r²SCAN single point with density of states (8 atoms, 500 k-points, 2,592-point k-mesh for the density of states): 15 s on 16 vCPUs (AMD EPYC)."]}}